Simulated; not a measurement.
{"formula": "AcIBr2", "space_group": "Cmcm", "property": "relaxed structure and formation energy", "method": {"name": "r²SCAN+rVV10", "program": "our DFT code", "known_error": "On compounds with a large volume per atom in our tests, it missed measured formation enthalpies by 0.06 eV per atom and volumes by 1.7% on average."}, "notes": ["The values with spin–orbit coupling rest on a further run, with no atom moved. All the others leave it out. In our tests on six compounds, our DFT code and VASP differed by 0.01 eV per atom on average in the coupling's effect on the formation energy.", "The hull is built from a list of measured and predicted phases of these elements, in the same method. Most of those were relaxed by a learned potential and then loosely by DFT, which in a few left the potential's cell as it was.", "The formation energy is relative to fcc Ac, solid I₂ and solid Br₂.", "Our list of phases has no other structure of this formula, so none was compared.", "Actinium has no stable isotope, so this crystal is radioactive.", "The gap of a halide in r²SCAN+rVV10 is typically 25 to 35% too narrow, by our tests.", "With spin–orbit coupling a gap in r²SCAN+rVV10 is usually too narrow, so it needn't be nearer the real one than the gap without."], "caution": "Some of these results are doubtful; see the notes after them.", "structure": {"cell": {"a": 4.768, "b": 12.095, "c": 9.397}, "sites": [["Ac", "4c", 0, 0.2619, 0.25], ["I", "4c", 0, 0.5589, 0.25], ["Br", "8f", 0, 0.148, 0.5595]], "relaxed_in": "r²SCAN+rVV10", "before_relaxation": {"source": "a calculated one from the Alexandria database", "space_group": "Cmcm", "cell": {"a": 4.542, "b": 14.497, "c": 9.589}, "sites": [["Ac", "4c", 0, 0.2413, 0.25], ["I", "4c", 0, 0.5764, 0.25], ["Br", "8f", 0, 0.16, 0.5682]]}}, "values": {"formation_energy_eV_per_atom": -2.206, "energy_above_hull_meV_per_atom": 5, "cohesive_energy_eV_per_atom": 4.27, "band_gap_eV": 3.28, "gap_is_direct": false, "least_direct_gap_eV": 3.48, "density_g_per_cm3": 6.3, "volume_Å3_per_atom": 33.87, "magnetic_order": "none", "formation_energy_with_spin_orbit_eV_per_atom": -2.192, "band_gap_with_spin_orbit_eV": 3.07, "least_direct_gap_with_spin_orbit_eV": 3.39, "dimensions_of_bonding": 3, "is_polar": false, "nearest_neighbours_Å": {"Ac–Br": 3.17, "Ac–I": 3.42}, "neighbours": {"Ac": "6 Br (4 at 3.17 and 2 at 3.22 Å) and 3 I (2 at 3.42 and 1 at 3.59 Å)", "I": "3 Ac (2 at 3.42 and 1 at 3.59 Å)", "Br": "3 Ac (2 at 3.17 and 1 at 3.22 Å)"}, "lowest_mixture_of_other_formulas": [{"formula": "AcBr3", "space_group": "P6_3/m", "share_of_atoms": 0.667, "formation_energy_eV_per_atom": -2.394, "structure_is_from": "the Materials Project"}, {"formula": "AcI3", "space_group": "P6_3/m", "share_of_atoms": 0.333, "formation_energy_eV_per_atom": -1.845, "structure_is_by_analogy": true}], "energy_above_that_mixture_meV_per_atom": 5}, "notes_on_the_results": {"notes": ["DFT reaches this structure both by itself and after a learned potential has taken the relaxation's first steps. No distortion of lower symmetry was looked for, except any that an order of spins or orbitals brings, so the crystal may be unstable against one.", "The crystal's relaxation moved far from the starting structure.", "Through its 3 I and 6 Br, Ac shares faces with 2 Ac, edges with 4 Ac, and corners with 4 Ac.", "The crystal's strongest bonds, judged by their lengths, formed layers before its relaxation, and now form a three-dimensional network. A bond that joins them, Ac–I, has shortened from 4.86 to 3.59 Å.", "No moments survive from a start with parallel spins.", "The band gap is indirect, from Γ to the zone-boundary point k = (0, 1, 0). The least direct gap lies at a point near k = (0, 0.96, 0). Here k is in the reciprocal axes of the conventional cell."]}, "run_times": {"relaxation_and_ground_state": ["The learned potential PET-MAD, first guess at the structure, which DFT may not use (8 atoms): 9 s on 4 vCPUs (AMD EPYC).", "Our DFT code, r²SCAN+rVV10 single point, 4 runs (8 atoms): from 34 s (32 k-points) to 1.9 min (45 k-points, spin-polarised) on 4 vCPUs (Intel Xeon), summing to 5.1 min.", "Our DFT code, r²SCAN+rVV10 relaxation, 3 runs (8 atoms): from 48 s (32 k-points, 2 steps) to 3.6 min (24 k-points, 7 steps) on 4 vCPUs (Intel Xeon), summing to 7.6 min.", "Our DFT code, r²SCAN+rVV10 single point with band energies, 3 runs (8 atoms, 48 k-points): from 30 s (bands at 9 k-points) to 67 s (bands at 62 k-points) on 4 vCPUs (Intel Xeon), summing to 2.3 min.", "Our DFT code, r²SCAN+rVV10+SOC single point with band energies, 2 runs (8 atoms, 32 k-points): 52 s (bands at 12 k-points) and 3.5 min (with a search for the band edges over many further k-points) on 16 vCPUs (Intel Xeon).", "Together these used 2.2 vCPU-hours."]}}